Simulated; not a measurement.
{"fragment": "TiBr4", "formula": "TiBr4", "covered_by": "CH3*, 12 in the cell, or 8.8 a nm²", "face": "γ-TiAl(110)", "about": "Part of a network of reactions for the thermal atomic layer deposition of TiAl on itself. The slab was cut from the crystal at rev-vdW-DF2's lattice (a = 2.808, c = 4.064 Å), and is 8.4 Å thick, with its lowest 57% of atoms held and Al outermost. Its indices are those of the usual four-atom cell, whose a is √2 times that one. In rev-vdW-DF2 it had the lowest surface energy, by only 1 to 3%, of 8 endings of 5 low-index faces that aren't polar, each in its smallest cell, at chemical potentials midway between those of the film's equilibria with its two neighbouring solids. In rev-vdW-DF2's tests of this slab with Cl, CO and an adatom, a finer k-mesh than the energies' moved an energy of adsorption by up to 0.02 eV (1.3%), a wider cell (where the site was the same) by 0.02 eV (1.4%), and more held layers by 0.09 eV (6.0%), where the percentages are of those energies' mean size. The film is taken to be this form of the crystal, though it may grow in another, or be amorphous. The clean slab has no moment in rev-vdW-DF2, but r²SCAN+rVV10 has a magnetic state that is 5 meV an atom lower, which isn't used.", "method": "Plane-wave PAW DFT in our DFT code. rev-vdW-DF2 made the structures and vibrations, from starts that learned potentials proposed, and r²SCAN+rVV10, optB88-vdW and RPBE are single points on those structures. optB88-vdW is close kin to rev-vdW-DF2, so their agreement shows little. RPBE has no dispersion, so it binds large fragments too weakly, to the slab and to each other. A star marks what is adsorbed. Energies are electronic, with no zero-point energy unless they say so. PET-MAD ran with D3 dispersion. The slab is Al48Ti36, with its lowest 48 atoms held, in a cell of 1.37 nm² by 30 Å, with a dipole correction. Its k-mesh is 2×2 shifted for structures and 3×3 for energies, which are extrapolated from a Gaussian smearing of 0.2 eV. Each energy had a search for lower electronic states. rev-vdW-DF2's also tested for a magnet, and the other methods have spin only where it found one. In a bond or a structure the slab's atoms are marked (s) and the layer's (l), and z is from the slab's highest atom under the layer alone. Atoms count as bonded within 1.22 times the sum of their covalent radii plus 0.1 Å, and hollows of different stacking aren't told apart. Wavenumbers are with the slab held still, so by the reduced mass the stretch of a bond to one of its atoms is too low, by up to about half where that atom is much the lighter. The layer is held still too, so the stretch of a heavy atom's bond to one of its light atoms can be several times too low. The layer's copies are spectators, and whatever the equation names is added to them. Every structure has that same count, which stay whole on the slab but are arranged anew, and its energy is taken against the layer alone, as its own search arranged it, which needn't be the lowest way. What is added can squeeze the spectators into the rest of a small cell, which can cost more than on a wide face at this coverage. Only a metal atom that is added, bare or in a complex, may bond to spectators, and not if one of its ligands is their like. Any other bond to one counts as another species, and so as another step. Whether such a layer would form, or last at a process's temperature, isn't tested here.", "the_layer_alone_in_rev-vdW-DF2": {"copies_by_their_bonds": {"C to 1 Al": 10, "C to 1 Al and 2 Ti; H to 1 Ti (×2)": 2}, "it_rebuilds_the_face": "It moves atoms of the slab by up to about 1.5 Å."}, "known_errors": ["Against 9 binding energies of H, O and small molecules on Ru, Rh and Ir, derived from measurements, the mean absolute error was 0.33 eV (29% of the mean size) in rev-vdW-DF2, 0.49 (43%) in r²SCAN+rVV10, 0.33 (29%) in optB88-vdW and 0.29 (25%) in RPBE. In rev-vdW-DF2, all of them were too strong. RPBE's error is mostly that of NH₃ and two alkanes, which it binds too weakly or not at all. In rev-vdW-DF2, 7 differences between them of over 0.2 eV (0.61 on average) were 25% off, and 100% had the right sign. So rev-vdW-DF2 missed our pass mark (0.2 eV and 25%, with differences under 50% off and 85% right in sign). Trends between faces are barely tested. No measured case had a halogen, a precursor or a large ligand, or was on Mo or a compound.", "In all 26 whole reactions that were checked against tabulated enthalpies (of metal halides, carbonyls and RuO₄), all four methods put the way from the gaseous precursor to the film too far uphill, by a mean 1.6 to 1.9 eV a molecule (47% to 57% of the mean size). Their spread doesn't show this error, and how it's shared among the steps is unknown.", "That check is of clean faces. Among spectators only two values were checked, water's binding among O on Ru and CO's barrier to burning among O on Rh (with 0.44 of a layer, against the measured 0.5), and the mean absolute error was 0.18 eV (20% of the mean size) in rev-vdW-DF2, 0.33 (37%) in r²SCAN+rVV10, 0.18 (21%) in optB88-vdW and 0.27 (30%) in RPBE. These are too few for a pass.", "A lower arrangement may exist. A fragment that is no step's reactant has seldom had such a start.", "Of 161 random states and tops on covered faces, a search twice as long from another seed found one lower by over 0.1 eV for 29 (18%), by 1.12 eV at most, and only a higher one for 25. It found one for 1 of the 2 that had none.", "In 14 random cases with no spin in the narrower cells, VASP's r²SCAN+rVV10 gave the saddles' heights over their two ends within 0.008 eV of this program's on average (1.0% of their mean size), and 0.04 eV at worst."], "search": "The learned potential PET-MAD relaxed 112 starts, and then 240 changes to the lowest. The starts brought the free molecule down onto the layer or into a hole in it, or took its poses from the clean face, so a lower form may lie behind a barrier. Some were set aside, as two spectators came within bonding distance (30 starts); one of the slab's atoms left its site (7 starts); a spectator broke up (2 starts). Another learned potential relaxed the lowest again. DFT relaxed 7 of the proposed structures.", "reaction": "TiBr4(g) → TiBr4*", "its_energy_eV": {"covered": {"rev-vdW-DF2": -0.64, "r²SCAN+rVV10": -0.67, "optB88-vdW": -0.83, "RPBE": 0.33, "range": "1.16 eV, 188% of their mean size (0.19 eV without RPBE)", "signs": "differ, but only by RPBE's"}, "clean": {"rev-vdW-DF2": -2.39, "r²SCAN+rVV10": -2.56, "optB88-vdW": -2.42, "RPBE": -1.18}}, "rise_from_the_clean_face_eV": {"rev-vdW-DF2": 1.75, "r²SCAN+rVV10": 1.89, "optB88-vdW": 1.59, "RPBE": 1.51, "range": "0.38 eV, 23% of their mean size (0.30 eV without RPBE)", "signs": "agree"}, "in_rev-vdW-DF2": {"bonded": "no bond to the slab", "bonded_on_the_clean_face": "Ti to 4 Al and 1 Ti; Br to 1 Al (×4)", "bonds_to_the_slab_Å": "none, and the nearest contact is 3.37 Å", "own_bonds_Å": {"Ti1–Br2": 2.35, "Ti1–Br3": 2.34, "Ti1–Br4": 2.35, "Ti1–Br5": 2.4}, "bader_charge_e": -0.27, "bader_charges_e": {"Ti1": 1.71, "Br2": -0.47, "Br3": -0.47, "Br4": -0.48, "Br5": -0.55}, "work_function_eV": {"the_layer_alone": 4.35, "with_it": 4.79}, "moment_of_the_cell_μB": 0.25, "wavenumbers_cm-1": "14 15 24 26 33 36 65 69 81 83 85 196 334 364 376", "to_the_nearest_spectators_Å": ["Br5–H(l) 2.84", "Br5–H(l) 2.87", "Br4–H(l) 2.98"], "structure_Å": "Ti1 0.00 0.00 4.27; Br2 0.75 -2.22 4.40; Br3 -1.28 0.58 6.13; Br4 1.84 1.45 4.03; Br5 -1.37 0.17 2.31; H(l) 0.37 -1.54 0.85; H(l) -4.00 -0.75 1.62; H(l) 0.10 2.93 2.12"}, "notes": ["TiBr4* is bound differently on the clean face (Ti to 4 Al and 1 Ti; Br to 1 Al (×4)), so the two faces' values are of unlike states."], "doubts": ["Some of these results are doubtful; see the notes after them."], "notes_on_the_results": {"doubts": ["TiBr4*, with the layer, moves an atom of the slab by about 1.54 Å, so it doesn't simply lie on the face as that was cut.", "TiBr4* has a moment, but r²SCAN+rVV10 would make the whole slab a magnet. So that method ran without spin, and its energy includes rev-vdW-DF2's change with spin, of -0.01 eV.", "The layer itself may not last. In rev-vdW-DF2 a structure of it in which one of the slab's atoms left its site lay 0.18 eV lower, and was set aside."]}, "run_times": ["a search for a fragment's layers with the learned potential PET-MAD (172 atoms): 9,040 s on 16 vCPUs (AMD EPYC).", "anneals by molecular dynamics, and relaxations with a learned potential, and not DFT (132 atoms): 129 s on one shared H100.", "relaxations with a learned potential, and not DFT, 2 runs (132 to 137 atoms): 1 to 3 s each on one shared H100.", "rev-vdW-DF2 relaxation of a slab in our DFT code, 12 runs (132 to 137 atoms): 113 to 1,322 s each on 16 vCPUs (AMD EPYC, Intel Xeon).", "rev-vdW-DF2 single point on a slab in our DFT code, with a search for lower electronic states, 8 runs (132 to 137 atoms): 33 to 504 s each on 16 vCPUs (AMD EPYC, Intel Xeon).", "a search for a fragment's poses with the learned potential PET-MAD (89 atoms): 1,091 s on 16 vCPUs (AMD EPYC).", "a search for a fragment's poses among spectators with the learned potential PET-MAD (137 atoms): 2,742 s on 16 vCPUs (AMD EPYC).", "r²SCAN+rVV10 single point on a slab in our DFT code, with a search for lower electronic states, 5 runs (132 to 137 atoms): 208 to 311 s each on 16 vCPUs (AMD EPYC, Intel Xeon).", "optB88-vdW single point on a slab in our DFT code, with a search for lower electronic states, 4 runs (132 to 137 atoms): 66 to 188 s each on 16 vCPUs (AMD EPYC, Intel Xeon).", "RPBE single point on a slab in our DFT code, with a search for lower electronic states, 4 runs (132 to 137 atoms): 43 to 118 s each on 16 vCPUs (AMD EPYC, Intel Xeon).", "rev-vdW-DF2 single point on a slab in our DFT code, with a search for lower electronic states (137 atoms): 616 s on 32 vCPUs (Intel Xeon).", "rev-vdW-DF2 force constants of an adsorbate by finite differences in our DFT code (137 atoms): 1,956 s on 16 vCPUs (Intel Xeon).", "optB88-vdW single point on a slab in our DFT code, with a search for lower electronic states (137 atoms): 511 s on 32 vCPUs (AMD EPYC).", "RPBE single point on a slab in our DFT code, with a search for lower electronic states (137 atoms): 916 s on 32 vCPUs (Intel Xeon).", "rev-vdW-DF2 relaxation with a molecule's height held in our DFT code, with the learned potential PET-MAD choosing the steps, 2 runs (137 atoms): 169 to 221 s each on 16 vCPUs (AMD EPYC, Intel Xeon)."]}